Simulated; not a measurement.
{"formula": "LaSi2", "space_group": "I4_1/amd", "property": "core-level shift in X-ray photoemission", "of": {"line": "Si 2p", "reference": "silicon, in space group 227"}, "method": {"name": "r²SCAN without spin–orbit coupling, with a core electron lifted to the Fermi level on one atom in a supercell of 54 atoms, and the valence electrons relaxed (ΔSCF). Our own script subtracts the reference crystal's result", "program": "VASP 6.6.1, with our DFT code and pydefect 0.10.1 for a charged supercell's images", "known_error": "In our tests on 43 lines of metals it missed the measured shifts by 0.3 eV on average, and Pd's and Pt's in intermetallics were about 0.6 too high."}, "notes": ["The reference is counted from its valence band's top, so the shift is higher than it would be from its Fermi level, by up to its gap. The reference's hole is corrected for its periodic images, and that is subtracted with it.", "A positive shift is a higher binding energy than the reference's. The initial-state part is from the level's depth in the ground state, and the screening part is positive where the hole is screened less well than in the reference. Satellites, vibrations and surfaces are left out.", "The level's depth is from the crystal's own cell, and the screening part from two runs of the supercell with the same settings, with the hole and without. There the hole's atom is a species of its own, and the others may have softer PAW files.", "The reference was calculated at its measured structure."], "caution": "The crystal's structure or ground state is in some doubt; see the notes after the results.", "structure": {"origin_choice": 2, "cell": {"a": 4.381, "c": 13.667}, "sites": [["La", "4a", 0, 0.75, 0.125], ["Si", "8e", 0, 0.25, 0.2897]], "relaxed_in": "r²SCAN", "starting_structure": "a calculated one from the Materials Project"}, "values": {"binding_energy_from_the_fermi_level_eV": 98.95, "binding_energy_shift_eV": 0.16, "initial_state_part_eV": 0.67, "screening_part_eV": -0.5, "counted_from": "the Fermi level", "reference_counted_from": "the valence band's top"}, "ground_state": {"method": "r²SCAN", "program": "our DFT code", "energy_above_hull_meV_per_atom": 0, "magnetic_order": "none"}, "notes_on_the_results": {"notes": ["The remaining notes are on the crystal's structure and ground state.", "Learned potentials relaxed some other structures of this formula and put them higher, and DFT didn't calculate them, so one may still be lower."]}, "run_times": {"this_property": ["Our DFT code, r²SCAN DFPT permittivity and Born charges with their ground state (2 atoms, 9×9×9 k-mesh, 9×9×9 k-mesh for the density and further k-points of its own for the field's response): 3 s on 4 vCPUs (AMD EPYC).", "pydefect, image-charge correction: 2 s on 4 vCPUs (AMD EPYC).", "Its runs, timed or not, include those on its reference."]}}